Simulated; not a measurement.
{"film": "amorphous La₂O₃", "guest": "Ca", "charge": "+2", "method": "Plane-wave PAW DFT in our DFT code, at Γ, in fixed periodic cells with one added atom of the guest. Many starts were proposed by a learned potential, and r²SCAN found every structure here, with a cutoff of 330 eV, coarse grids and a held total spin. Energies are single points at those structures, with a free spin and the program's search for lower electronic states, in r²SCAN, r²SCAN+rVV10 and PBEsol at 570 eV, and in HSE06 and DD-PBE0 at 510 eV. (The cutoffs are smooth, and the program's warnings quote their upper ends, 10% higher.) Another method may prefer another site, spin or path than r²SCAN's. DD-PBE0 is PBE0 with 1/ε∞ of exact exchange, here 0.24. A full shell with a wide gap was tested for a magnetic state only in r²SCAN. There is no spin–orbit coupling, and no thermal or zero-point term. A cell's highest filled and lowest empty Kohn–Sham levels are given where they lie at the guest, shifted for its images, which can put them outside the gap.", "cells": "The film is modelled by 6 periodic cells, with no surface, which were chosen from 9 for a low energy and a wide gap. First the learned potential PET-MAD-S 1.6 quenched them from the melt at a median rate of about 400 K/ps, with springs to keep hot anions from pairing. r²SCAN, in an earlier build of our DFT code, then aged each by keeping whichever of over 100 local disturbances lowered it, and r²SCAN+rVV10 relaxed it to zero stress. This record uses 2 of them. Cell 2 is left out, as its film partly crystallised during the searches.", "check_against_measurements": "This film and charge haven't been checked. In the method's main check, which it missed, singly charged ions' barriers in SiO₂ and As₂Se₃ were about a quarter too low. Six looser comparisons were from 56% too low to 31% too high, and four disputed or doubtful measurements were missed by factors of 2 to 9.", "known_errors": "Cells' barriers scatter by a median 21% of their mean. A missed chain leaves a barrier too high, and a missed site too low. Searched twice as hard from another seed, 11 barriers under 2.8 eV moved by a mean of 7% (37% at worst). Higher ones are usually too high: 11 moved by a mean of 12% (39% at worst), mostly downwards. The RPA, at r²SCAN's structures, differed from 113 full shells' barriers by a mean of 4%, and VASP's r²SCAN from 14 barriers by 1%. In cells four times as large, 9 barriers at charge +1 moved by a mean of 1.4%, and 3 other saddles weren't found again. Real films have rarer and deeper traps, and other defects, than a few small cells do.", "film_alone": {"atoms_in_a_cell": {"La": 42, "O": 63}, "density_g_per_cm3": 6.2, "r²SCAN_permittivity_at_Γ_as_a_median_of_three_cells": {"static": 26.45, "optical": 4.24}, "gap_at_Γ_eV": {"r²SCAN": 3.77, "r²SCAN+rVV10": 3.68, "PBEsol": 3.3, "HSE06": 4.79, "DD-PBE0": 5.44}}, "definitions": "A cell's barrier is the highest top on the lowest chain of hops found that takes the guest from its lowest site to a site at least 10 Å away, and counts from the lowest site. The search, in r²SCAN, pulled the guest from the low sites in many directions, ran elastic bands between some of them, converged the saddles that mattered, and relaxed to both sides of each. The other methods were run only at the first site and r²SCAN's one or two highest tops, so they can miss their own highest. It's that atom's own barrier, with no field and no other defect. The charge is the whole cell's, and the barrier has no correction for its images. The film's strain energy is that of its atoms as they stand, with the guest taken away, over the untouched film. Its lasting change compares the last site with the first, each emptied and relaxed. Two of the film's atoms count as bonded up to 0.33 Å over their covalent radii's sum, unless both are Si, Ge, B or P and they share two or more N, O or C neighbours. A bond is listed as broken or made only if their distance also changes by over 0.5 Å, and a metal's contacts with metals, Si or Ge aren't listed.", "this_charge's_mean_energy_over_the_stablest_at_mid-gap_eV": {"r²SCAN": 0.0, "HSE06": 0.0}, "mean_barrier_eV": {"r²SCAN": 3.28, "r²SCAN+rVV10": 3.29, "PBEsol": 2.95, "HSE06": 3.22, "DD-PBE0": 3.24}, "methods_spread_percent_of_r²SCAN's": 10, "methods_agree_on_the_cells'_order": true, "rates": {"about": "log₁₀ of the rate a second of such a move, from each method's mean barrier, with an assumed prefactor of 10¹³ a second, no field, and the film and the charge unchanged. An error of 0.2 eV is 1.5 powers of ten at 400 °C.", "100 °C": {"r²SCAN": -31.3, "r²SCAN+rVV10": -31.4, "PBEsol": -26.8, "HSE06": -30.5, "DD-PBE0": -30.8, "r²SCAN's_slowest_and_fastest_cells": [-40.1, -22.6]}, "400 °C": {"r²SCAN": -11.6, "r²SCAN+rVV10": -11.6, "PBEsol": -9.1, "HSE06": -11.1, "DD-PBE0": -11.3, "r²SCAN's_slowest_and_fastest_cells": [-16.4, -6.7]}}, "by_cell": {"cell 1": {"search": "6 paths that a learned potential proposed, 84 pulls and 4 bands met 98 sites and 30 converged saddles, in 10,425 force calls, of which the last 5,394 gained little or nothing.", "barrier_eV": {"r²SCAN": 3.93, "r²SCAN+rVV10": 3.96, "PBEsol": 3.42, "HSE06": 3.76, "DD-PBE0": 3.8}, "r²SCAN": {"lowest_site": {"film's_bonds_changed": {"broken": {"La–O": 31}, "made": {"La–O": 32}}, "neighbours_Å": "O 2.24, O 2.31, O 2.32, O 2.35, O 2.36", "guest's_Bader_charge_e": 1.51, "cell's_moment_μB": 0, "film's_strain_energy_eV": 1.97, "atoms_within_3.6_Å_of_the_guest_xyz": "O 1.38 1.38 -1.09; O -0.30 1.66 1.59; O 1.51 -1.29 1.19; O 0.04 -1.49 -1.81; O -2.34 0.10 -0.30; La 3.25 0.35 0.10; La -2.28 0.20 2.43; La -1.90 -0.35 -2.91; La -2.06 2.81 -0.38; La 1.70 -3.14 -0.43"}, "highest_top": {"distance_from_the_lowest_site_Å": 2.5, "film's_bonds_changed_since_then": {"broken": {"La–O": 10}, "made": {"La–O": 10}}, "neighbours_Å": "O 2.18, O 2.18, O 2.22, O 3.02, La 3.19", "guest's_Bader_charge_e": 1.52, "cell's_moment_μB": 0, "film's_strain_energy_eV": 4.29, "atoms_within_3.6_Å_of_the_guest_xyz": "O -0.69 0.11 2.06; O -1.28 1.61 -0.73; O 1.42 -0.05 -1.71; O -0.93 -2.52 -1.37; O 2.72 0.49 1.27; La -2.42 -0.66 -1.96; La 1.28 -0.66 2.88; La -0.29 1.77 -2.89; O -3.09 -1.46 0.24; La 3.23 -1.25 -0.43; La -0.75 2.38 2.49"}, "hops": [{"top_eV": 3.93, "neighbours_at_the_top_Å": "O 2.18, O 2.18, O 2.22, O 3.02, La 3.19", "next_site_eV": 1.8, "neighbours_there_Å": "O 2.17, O 2.23, O 2.24, O 2.34", "guest_moves_Å": 3.9, "film's_largest_move_Å": 3.0, "lesser_sites_passed": 1}, {"top_eV": 3.48, "neighbours_at_the_top_Å": "O 2.19, O 2.27, O 2.39, O 2.43, O 2.59, O 2.88, La 3.09", "next_site_eV": 3.31, "neighbours_there_Å": "O 2.20, O 2.26, O 2.35, O 2.37, O 2.39", "guest_moves_Å": 0.7, "film's_largest_move_Å": 1.8}, {"top_eV": 3.6, "neighbours_at_the_top_Å": "O 2.17, O 2.21, O 2.24, O 2.33, La 3.06", "next_site_eV": 1.91, "neighbours_there_Å": "O 2.21, O 2.23, O 2.33, O 2.35, O 2.38", "guest_moves_Å": 2.9, "film's_largest_move_Å": 1.6, "lesser_sites_passed": 2}, {"top_eV": 2.54, "neighbours_at_the_top_Å": "O 2.16, O 2.32, O 2.41, O 2.46, O 2.53, O 2.68, La 2.92, O 2.99", "next_site_eV": 1.2, "neighbours_there_Å": "O 2.16, O 2.25, O 2.29, O 2.33, O 2.95, La 2.96", "guest_moves_Å": 1.5, "film's_largest_move_Å": 1.5, "lesser_sites_passed": 2}, {"top_eV": 2.42, "neighbours_at_the_top_Å": "O 2.13, O 2.15, O 2.16, O 2.99", "next_site_eV": 2.13, "neighbours_there_Å": "O 2.14, O 2.22, O 2.27, O 2.38, O 2.65", "guest_moves_Å": 2.0, "film's_largest_move_Å": 0.9}, {"top_eV": 3.55, "neighbours_at_the_top_Å": "O 2.10, O 2.27, O 2.39, O 2.68, O 2.80, O 2.81", "next_site_eV": 3.03, "neighbours_there_Å": "O 2.24, O 2.27, O 2.32, O 2.41, O 2.57", "guest_moves_Å": 2.9, "film's_largest_move_Å": 1.8, "lesser_sites_passed": 1}], "film's_bonds_changed_at_the_end": {"broken": {"La–O": 19}, "made": {"La–O": 21}}, "lasting_change_in_the_film_eV": 0.53}}, "cell 3": {"search": "5 paths that a learned potential proposed, 88 pulls and 8 bands met 89 sites and 19 converged saddles, in 8,853 force calls, of which the last 3,667 gained little or nothing.", "barrier_eV": {"r²SCAN": 2.64, "r²SCAN+rVV10": 2.63, "PBEsol": 2.48, "HSE06": 2.68, "DD-PBE0": 2.68}, "r²SCAN": {"lowest_site": {"film's_bonds_changed": {"broken": {"La–O": 8}, "made": {"La–O": 7}}, "neighbours_Å": "O 2.24, O 2.25, O 2.33, O 2.44, O 2.46, O 2.55, La 3.11", "guest's_Bader_charge_e": 1.54, "cell's_moment_μB": 0, "film's_strain_energy_eV": 3.52, "atoms_within_3.6_Å_of_the_guest_xyz": "O -0.28 -1.44 -1.70; O -1.20 1.68 -0.90; O -1.31 -0.40 1.88; O 1.41 -1.73 1.00; O 1.99 0.70 -1.27; O 1.04 1.59 1.70; La 2.98 0.18 0.87; La -1.04 2.90 1.10; La 0.82 -3.14 -0.78"}, "highest_top": {"distance_from_the_lowest_site_Å": 3.7, "film's_bonds_changed_since_then": {"broken": {"La–O": 14}, "made": {"La–O": 13}}, "neighbours_Å": "O 2.28, O 2.34, O 2.38, O 2.46, O 2.54", "guest's_Bader_charge_e": 1.55, "cell's_moment_μB": 0, "film's_strain_energy_eV": 4.96, "atoms_within_3.6_Å_of_the_guest_xyz": "O -1.11 1.98 -0.25; O -0.66 -2.24 -0.21; O -1.38 -0.07 1.93; O 1.77 0.92 1.44; O -0.11 -0.33 -2.52; O 1.43 2.01 -1.89; La 1.68 -2.55 -0.83; La -0.13 1.83 2.63; La -1.53 1.52 -2.53; La -2.70 -1.84 0.79; O 3.06 -0.61 -1.48; O -3.47 -0.05 -0.40; La 3.21 1.55 -0.35"}, "hops": [{"top_eV": 1.65, "neighbours_at_the_top_Å": "O 2.14, O 2.15, O 2.23", "next_site_eV": 0.89, "neighbours_there_Å": "O 2.21, O 2.22, O 2.26, O 2.37, O 2.55", "guest_moves_Å": 2.3, "film's_largest_move_Å": 2.1}, {"top_eV": 1.77, "neighbours_at_the_top_Å": "O 2.17, O 2.20, O 2.25, O 2.36, O 2.53", "next_site_eV": 1.15, "neighbours_there_Å": "O 2.26, O 2.29, O 2.38, O 2.42, O 2.46", "guest_moves_Å": 1.8, "film's_largest_move_Å": 2.4, "lesser_sites_passed": 3}, {"top_eV": 2.64, "neighbours_at_the_top_Å": "O 2.28, O 2.34, O 2.38, O 2.46, O 2.54", "next_site_eV": 0.55, "neighbours_there_Å": "O 2.19, O 2.20, O 2.25, O 2.42", "guest_moves_Å": 4.8, "film's_largest_move_Å": 2.5, "lesser_sites_passed": 10}, {"top_eV": 2.24, "neighbours_at_the_top_Å": "O 2.23, O 2.27, O 2.27, O 2.29, O 2.76, La 3.17", "next_site_eV": 1.61, "neighbours_there_Å": "O 2.23, O 2.28, O 2.32, O 2.39, O 2.39", "guest_moves_Å": 4.2, "film's_largest_move_Å": 1.8, "lesser_sites_passed": 4}, {"top_eV": 2.59, "neighbours_at_the_top_Å": "O 2.16, O 2.21, O 2.28, O 2.39, O 2.44, La 2.94", "next_site_eV": 0.98, "neighbours_there_Å": "O 2.19, O 2.31, O 2.35, O 2.36, O 2.79", "guest_moves_Å": 1.7, "film's_largest_move_Å": 3.7}, {"top_eV": 2.26, "neighbours_at_the_top_Å": "O 2.15, O 2.35, O 2.48, O 2.52, O 2.66, La 2.96", "next_site_eV": 1.66, "neighbours_there_Å": "O 2.28, O 2.34, O 2.34, O 2.37, O 2.85", "guest_moves_Å": 2.7, "film's_largest_move_Å": 3.1, "lesser_sites_passed": 1}], "film's_bonds_changed_at_the_end": {"broken": {"La–O": 10}, "made": {"La–O": 10}}, "lasting_change_in_the_film_eV": -0.71}}}, "run_times": ["further relaxations at one charge, in r²SCAN at the searches' cutoff, in our DFT code, 2 runs (106 atoms): 7,448 to 7,910 s each on 8 vCPUs (Intel Xeon).", "a stretch of the search for hops, in r²SCAN at the searches' cutoff, in our DFT code, 8 runs (106 atoms): 2,069 to 10,111 s each on 16 vCPUs (AMD EPYC 9755, Intel Xeon).", "searches for saddles and their ends with a learned potential, and not DFT, 4 runs (106 atoms): 330 to 829 s each on one shared H100.", "saddles from proposed paths, in r²SCAN at the searches' cutoff, in our DFT code, 2 runs (106 atoms): 6,255 to 14,819 s each on 8 vCPUs (AMD EPYC, Intel Xeon).", "single points in r²SCAN, with the search for lower states, in our DFT code, 8 runs (105 to 106 atoms): 100 to 747 s each on 8 vCPUs (AMD EPYC 9755).", "single points in r²SCAN, then r²SCAN+rVV10, then PBEsol, with the search for lower states, in our DFT code, 5 runs (106 atoms): 123 to 281 s each on 8 vCPUs (AMD EPYC 9755, Intel Xeon).", "single points in HSE06, then DD-PBE0, with the search for lower states, in our DFT code, 5 runs (106 atoms): 16 to 17 s each on one H100.", "relaxations of the film with the guest taken out, in r²SCAN at the searches' cutoff, in our DFT code, 2 runs (105 atoms): 811 to 1,483 s each on 4 vCPUs (AMD EPYC 9755)."]}